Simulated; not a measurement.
{"formula": "Fe2Ni2Pd3", "space_group": "C2/m", "property": "magnetic moments under pressure", "method": {"name": "r²SCAN, from cells of slightly less and more volume with the shape and atoms relaxed, at 0 K", "program": "dft", "known_error": "In our tests of r²SCAN on three strongly magnetic metals, the net moment's fall with pressure was within 12% of the measured one in two of them, but three times too small in YFe₂, and in 29 crystals whose d ln m/d ln V was 1 or more, another meta-GGA found no magnetic order in half, and typically differed by a factor of two in the rest."}, "notes": ["The remaining notes are on the crystal's structure and ground state.", "r²SCAN puts the magnetic metals Cr, Fe and Co too low in energy beside many of their compounds, so one that has been made can seem unstable, most of all where that element is among its competing phases.", "r²SCAN can give a metal moments that are too large, or that the real one lacks, and can choose the wrong order."], "values": {"log_moment_slope_with_log_volume": 0.35, "hydrostatic_bulk_modulus_GPa": 183}, "structure": {"cell": {"a": 8.248, "b": 3.811, "c": 5.919, "beta": 100.52}, "sites": [["Fe", "4i", 0.2926, 0, 0.8284], ["Ni", "4i", 0.1442, 0, 0.4357], ["Pd", "2a", 0, 0, 0], ["Pd", "4i", 0.416, 0, 0.2797]], "relaxed_in": "r²SCAN", "starting_structure": "a calculated one from the Alexandria database"}, "ground_state": {"method": "r²SCAN", "program": "dft", "energy_above_hull_meV_per_atom": 74, "magnetic_order": "ferromagnetic"}, "notes_on_the_results": {"notes": ["With 2% less and more volume (steps of 0.02 in ln V), and the shape and atoms relaxed, in the same magnetic order, the pressure changes by +3.84 and −3.47 GPa, which is a bulk modulus of 183 GPa. Each 1% of volume changes a by 0.32%, b by 0.34% and c by 0.36%, and the angles too.", "The integral of the spin density's size, which is 1.43 μB per atom, changes by −0.71% when squeezed and by +0.69% when stretched, so d ln m/d ln V is 0.35. The net moment changes by −0.049 and +0.048 μB per formula unit."]}, "run_times": {"this_property": ["r²SCAN relaxation in a fixed cell, 9 runs (7 atoms, 980 k-points, spin-polarised): from 39 s (2 steps) to 76 s (4 steps) on 16 vCPUs (Intel Xeon), summing to 7.8 min."]}}